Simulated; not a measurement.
{"formula": "Sr2Mg3Cu2", "space_group": "C2/m", "property": "relaxed structure and formation energy", "method": {"name": "r²SCAN", "program": "dft", "known_error": "On alloys and other crystals with few anions or none in our tests, it missed measured formation enthalpies by 0.05 eV per atom and volumes by 1.5% on average. Its competing phases and elements may have used any of our builds. Put on one zero, their energies agreed within 0.13 meV per atom in nine of ten, but about one magnetic run in fifty ended in another state."}, "notes": ["A learned potential took the relaxation's first steps, and DFT finished it. No distortion of lower symmetry was looked for, except any that an order of spins or orbitals brings, so the crystal may be unstable against one.", "The hull is built from a list of measured and predicted phases of these elements, in the same method. Most of those were relaxed by a learned potential and then loosely by DFT, which in a few left the potential's cell as it was.", "In our tests the cohesive energies of 22 transition metals missed by 0.4 eV per atom on average, and a compound carries its elements' errors in proportion.", "The states at the Fermi level are averaged over about 0.1 eV.", "A label such as Mg1 counts that element's sites, in the structure's order.", "The formation energy is relative to fcc Sr (ferromagnetic in r²SCAN, unlike the real metal; the moments lower that metal by about 8 meV per Sr atom), hcp Mg and fcc Cu.", "Our list of phases has no other structure of this formula, so none was compared."], "values": {"formation_energy_eV_per_atom": -0.062, "energy_above_hull_meV_per_atom": 45, "cohesive_energy_eV_per_atom": 2.42, "band_gap_eV": 0.0, "states_at_fermi_level_per_eV_per_atom": 0.49, "unenhanced_sommerfeld_coefficient_mJ_per_K2_per_mol_of_atoms": 1.15, "density_g_per_cm3": 3.5, "volume_Å3_per_atom": 25.45, "magnetic_order": "none", "dimensions_of_bonding": 3, "is_polar": false, "nearest_neighbours_Å": {"Mg–Cu": 2.76, "Sr–Cu": 3.17}, "neighbours": {"Sr": "4 Cu (1 at 3.17, 2 at 3.34 and 1 at 3.45 Å), 8 Mg at 3.54 to 3.66 Å and 3 Sr (2 at 3.97 and 1 at 4.10 Å)", "Mg1": "4 Cu at 2.76 Å, 2 Mg at 3.08 Å and 6 Sr (4 at 3.61 and 2 at 3.66 Å) [icosahedron]", "Mg2": "3 Cu at 2.82 Å, 3 Mg (2 at 3.03 and 1 at 3.08 Å) and 5 Sr (1 at 3.54, 2 at 3.57 and 2 at 3.63 Å)", "Cu": "5 Mg (2 at 2.76 and 3 at 2.82 Å), 4 Sr (1 at 3.17, 2 at 3.34 and 1 at 3.45 Å) and 1 Cu at 3.34 Å"}, "lowest_mixture_of_other_formulas": [{"formula": "SrMg2", "space_group": "P6_3/mmc", "share_of_atoms": 0.514, "formation_energy_eV_per_atom": -0.111, "structure_is_from": "the Materials Project"}, {"formula": "MgCu2", "space_group": "Fd-3m", "share_of_atoms": 0.257, "formation_energy_eV_per_atom": -0.126, "structure_is_from": "the Materials Project"}, {"formula": "SrCu", "space_group": "P6_3/mmc", "share_of_atoms": 0.229, "formation_energy_eV_per_atom": -0.076, "structure_is_from": "the Materials Project"}], "energy_above_that_mixture_meV_per_atom": 45}, "structure": {"cell": {"a": 11.353, "b": 4.404, "c": 8.01, "beta": 117.18}, "sites": [["Sr", "4i", 0.3623, 0, 0.2227], ["Mg", "2a", 0, 0, 0], ["Mg", "4i", 0.1468, 0, 0.4318], ["Cu", "4i", 0.364, 0, 0.7937]], "relaxed_in": "r²SCAN", "before_relaxation": {"source": "a calculated one from the Alexandria database", "space_group": "C2/m", "cell": {"a": 11.264, "b": 4.456, "c": 8.002, "beta": 116.73}, "sites": [["Sr", "4i", 0.3614, 0, 0.2223], ["Mg", "2a", 0, 0, 0], ["Mg", "4i", 0.1435, 0, 0.433], ["Cu", "4i", 0.3629, 0, 0.7934]]}}, "notes_on_the_results": {"notes": ["The relaxed crystal is itself among the listed phases, one from Alexandria.", "No moments survive from a start with parallel spins."]}, "run_times": {"relaxation_and_ground_state": ["The learned potential PET-MAD, first guess at the structure, which DFT may not use (7 atoms): 15 s on 4 vCPUs (AMD EPYC).", "r²SCAN single point, 4 runs (7 atoms): from 7 s (192 k-points, light settings) to 23 s (480 k-points) on 4 vCPUs (AMD EPYC), summing to 69 s.", "r²SCAN relaxation, 2 runs (7 atoms, 4 steps): 7 s (240 k-points) and 9 s (480 k-points) on 16 vCPUs (AMD EPYC).", "r²SCAN single point with band energies (7 atoms, 240 k-points, bands at 378 k-points): 11 s on 16 vCPUs (AMD EPYC).", "Together these used 13 vCPU-minutes."]}}